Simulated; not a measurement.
{"formula": "Sr2Ca2Cu3GaO9", "space_group": "Ima2", "property": "plasma frequency and Fermi velocity", "method": {"name": "r²SCAN", "program": "The DFT code and BoltzTraP2 26.3.1", "known_error": "In our tests on 28 metals, its plasma frequencies missed the measured ones by 13% in the median and were mostly too high, most of all in the magnets Fe and FeSn, at 1.7 and 2.6 times the measured."}, "notes": ["BoltzTraP2 interpolated the bands from 434 irreducible k-points. The sums over the Fermi surface are at 300 K, without spin–orbit coupling. The plasma frequency is Drude's, unscreened. All electrons are taken to have one mean free path λ, which isn't calculated. Correlations that make electrons heavier are left out.", "These are the figures of the magnetic order that is given, and can change much with that order.", "The remaining notes are on the crystal's structure and ground state.", "Without a U, r²SCAN can turn an insulating oxide or halide with moments into a metal.", "r²SCAN can give a metal moments that are too large, or that the real one lacks, and can choose the wrong order."], "caution": "The crystal's structure or ground state is in some doubt; see the notes after the results.", "structure": {"cell": {"a": 29.497, "b": 5.39, "c": 5.332}, "sites": [["Sr", "8c", 0.172, 0.0117, 0], ["Ca", "8c", 0.0556, 0.5011, 0.4988], ["Cu", "4a", 0, 0, 0.4989], ["Cu", "8c", 0.1117, 0.5001, 0.9982], ["Ga", "4b", 0.25, 0.5707, 0.0448], ["O", "4b", 0.25, 0.6112, 0.3973], ["O", "8c", 0.0005, 0.75, 0.2489], ["O", "8c", 0.105, 0.2487, 0.7493], ["O", "8c", 0.1072, 0.75, 0.7481], ["O", "8c", 0.192, 0.0362, 0.4802]], "relaxed_in": "r²SCAN", "starting_structure": "a calculated one from the Materials Project"}, "values": {"plasma_frequency_eV": 2.6, "rms_fermi_velocity_1e5_m_per_s": 4.35, "resistivity_times_mean_free_path_1e-16_ohm_m2": 34.1, "lowest_plasma_frequency_eV": 0.31, "highest_plasma_frequency_eV": 3.18, "resistivity_times_mean_free_path_along_best_axis_1e-16_ohm_m2": 23.0, "resistivity_times_mean_free_path_along_worst_axis_1e-16_ohm_m2": 963}, "ground_state": {"method": "r²SCAN", "program": "dft", "energy_above_hull_meV_per_atom": 15, "magnetic_order": "antiferromagnetic", "kind_of_order_is_decided_in_this_method": false}, "notes_on_the_results": {"notes": ["The plasma frequency is 3.18 eV along b, 3.17 along c and 0.31 along a, with a root mean square of 2.60. On their own k-mesh, these sums have 0.17 states per eV and atom at the Fermi level.", "The resistivity times λ is 23.0 × 10⁻¹⁶ Ω m² along b, 23.0 along c and 963 along a, with a harmonic mean of 34.1.", "The remaining notes are on the crystal's structure and ground state.", "The magnetic order is undecided, since the lowest states are too close to rank with confidence."]}, "run_times": {"this_property": ["r²SCAN single point with band energies, 8 runs (34 atoms, 200 k-points, spin-polarised): from 2.3 min (bands at 62 k-points) to 10 min (bands at 217 k-points) on 16 vCPUs, summing to 50 min.", "BoltzTraP2, band interpolation and Boltzmann transport, 3 runs (34 atoms, 14 bands): from 3 s (434 irreducible k-points) to 6 s (153 irreducible k-points) on 4 vCPUs (AMD EPYC), summing to 14 s.", "Together these used 13 vCPU-hours."]}}